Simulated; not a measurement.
{"formula": "Rb4Dy3ScSe8", "space_group": "R-3m", "property": "effective masses", "method": {"name": "r²SCAN+rVV10 without spin–orbit coupling or phonons, as the bare bands' conductivity masses, averaged over each edge's carriers at 300 K", "program": "Our DFT code and BoltzTraP2 26.3.1", "known_error": "We have no test with 4f electrons in the core, and in our tests against HSE06 with spin–orbit coupling, r²SCAN's mean masses were 8% off for the electrons of 12 semiconductors and 13% off for the holes of nine, which were mostly too light."}, "notes": ["A carrier's mass is the harmonic mean over directions.", "The distance to the next band is the least at one k-point, among the states within 0.1 eV of the edge.", "Real 4f levels, which are left out, can lie within the gap, and then take the place of a band edge.", "Spin–orbit coupling splits a degenerate valence top, and can make the holes' density-of-states mass lighter.", "The calculated cell is nearly 4 copies of a smaller one. That folds the bands, so the next band can be the same one, brought from another wavevector.", "The remaining notes are on the crystal's structure and ground state.", "Dy is calculated as trivalent, with its 4f electrons held in the core, so their moment and levels are left out. Its PAW file is pslibrary's, regenerated with an added f projector that was set by agreement with VASP.", "The gap in r²SCAN+rVV10 is usually too narrow, but the 4f levels that are left out, above all Pr's and Tb's, can really lie inside a wide gap, and make the real one narrower still."], "values": {"electron_mass_mₑ": 0.73, "electron_masses_by_direction_mₑ": {"in the ab plane": 0.65, "along c": 0.95}, "electron_density_of_states_mass_mₑ": 0.89, "effective_density_of_conduction_states_at_300_K_per_cm3": 2.1e+19, "distance_to_the_next_conduction_band_eV": 0.03, "hole_mass_mₑ": 0.67, "hole_masses_by_direction_mₑ": {"in the ab plane": 0.48, "along c": 3.5}, "hole_density_of_states_mass_mₑ": 1.4, "effective_density_of_valence_states_at_300_K_per_cm3": 4.1e+19, "distance_to_the_next_valence_band_eV": 0.0}, "structure": {"cell": {"a": 8.283, "c": 23.654}, "sites": [["Rb", "3a", 0, 0, 0], ["Rb", "9e", 0.5, 0, 0], ["Dy", "9d", 0.5, 0, 0.5], ["Sc", "3b", 0, 0, 0.5], ["Se", "6c", 0, 0, 0.2329], ["Se", "18h", 0.1617, 0.8383, 0.5645]], "relaxed_in": "r²SCAN+rVV10", "starting_structure": "a calculated one from the Alexandria database"}, "ground_state": {"method": "r²SCAN+rVV10", "program": "our DFT code", "energy_above_hull_meV_per_atom": 7, "magnetic_order_without_4f_moments": "none"}, "notes_on_the_results": {"notes": ["Two bands meet at the valence top, to within 5 meV."]}, "run_times": {"this_property": ["Our DFT code, r²SCAN+rVV10 single point with band energies, 6 runs (16 atoms, 25 k-points): from 7 s (bands at 19 k-points) to 2.1 min (bands at 320 k-points) on 16 vCPUs, summing to 3.7 min.", "BoltzTraP2, band interpolation and Boltzmann transport (16 atoms, 6 bands, 387 irreducible k-points): 9 s on 4 vCPUs (Intel Xeon).", "Together these used 60 vCPU-minutes."]}}